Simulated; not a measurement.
{"step": "Ni(CH2CHCH)* → Ni* + CH2CHCH*", "covered_by": "Al(CH3)*, 6 in the cell, or 6.4 a nm²", "face": "NiAl(110)", "about": "Part of a network of reactions for the thermal atomic layer deposition of NiAl on itself. The slab was cut from the crystal at rev-vdW-DF2's lattice (a = 2.881 Å), and is 6.2 Å thick, with its lowest 50% of atoms held and Al and Ni outermost. In rev-vdW-DF2 it had the lowest surface energy of 8 endings of 5 low-index faces that aren't polar, each in its smallest cell, at chemical potentials midway between those of the film's equilibria with its two neighbouring solids. In rev-vdW-DF2's tests of this slab with Cl, CO and an adatom, a finer k-mesh than the energies' moved an energy of adsorption by up to 0.02 eV (1.2%), a wider cell (where the site was the same) by 0.01 eV (1.1%), and more held layers by 0.04 eV (2.9%), where the percentages are of those energies' mean size.", "method": "Plane-wave PAW DFT in our DFT code. rev-vdW-DF2 made the structures and vibrations, from starts that learned potentials proposed, and r²SCAN+rVV10, optB88-vdW and RPBE are single points on those structures. optB88-vdW is close kin to rev-vdW-DF2, so their agreement shows little. RPBE has no dispersion, so it binds large fragments too weakly, to the slab and to each other. A star marks what is adsorbed. Energies are electronic, with no zero-point energy unless they say so. PET-MAD ran with D3 dispersion. The slab is Al32Ni32, with its lowest 32 atoms held, in a cell of 0.94 nm² by 25 Å, with a dipole correction. Its k-mesh is 2×2 shifted for structures and 3×3 for energies, which are extrapolated from a Gaussian smearing of 0.2 eV. Each energy had a search for lower electronic states. rev-vdW-DF2's also tested for a magnet, and the other methods have spin only where it found one. In a bond or a structure the slab's atoms are marked (s) and the layer's (l), and z is from the slab's highest atom under the layer alone. Atoms count as bonded within 1.22 times the sum of their covalent radii plus 0.1 Å, and hollows of different stacking aren't told apart. Wavenumbers are with the slab held still, so by the reduced mass the stretch of a bond to one of its atoms is too low, by up to about half where that atom is much the lighter. The layer is held still too, so the stretch of a heavy atom's bond to one of its light atoms can be several times too low. The layer's copies are spectators, and whatever the equation names is added to them. Every structure has that same count, which stay whole on the slab but are arranged anew, and its energy is taken against the layer alone, as its own search arranged it, which needn't be the lowest way. What is added can squeeze the spectators into the rest of a small cell, which can cost more than on a wide face at this coverage. Only a metal atom that is added, bare or in a complex, may bond to spectators, and not if one of its ligands is their like. Any other bond to one counts as another species, and so as another step. Whether such a layer would form, or last at a process's temperature, isn't tested here. Each reactant and product is at its lowest found, in a cell of its own with the whole layer.", "the_layer_alone_in_rev-vdW-DF2": {"copies_by_their_bonds": {"Al to 2 Al and 2 Ni": 6}, "contacts_of_bonding_length_between_copies": {"Al–Al": 4}}, "search": "The learned potential PET-MAD began 64 scans, tried tops in 144 further arrangements of the spectators, and refined the lowest. Another search began from a low pose of Ni(CH2CHCH)* that DFT had relaxed. DFT tried only the lowest few paths, and a lower one may exist. Moves between sites, of the spectators too, are taken to be faster than the step.", "known_errors": ["Against 15 barriers of small molecules on Ru, Rh, Ir and NiAl, derived from measurements (three are those of functionals that match molecular beams, one of them RPBE), the mean absolute error was 0.41 eV (46% of the mean size) in rev-vdW-DF2, 0.50 (55%) in r²SCAN+rVV10, 0.35 (39%) in optB88-vdW and 0.16 (18%) in RPBE. On average rev-vdW-DF2 put the 7 from the gas 0.56 eV (77%) too low, the 5 splittings on the surface 0.29 eV (31%) too low and the 3 recombinations 0.28 eV (22%) too high. In rev-vdW-DF2, 29 differences between them of over 0.2 eV (0.87 on average) were 58% off, and 86% had the right sign. So rev-vdW-DF2 missed our pass mark (0.2 eV and 25%, with differences under 50% off and 85% right in sign). RPBE met it. Trends between faces are barely tested. No measured case had a halogen, a precursor or a large ligand, or was on Mo or a silicide.", "In all 26 whole reactions that were checked against tabulated enthalpies (of metal halides, carbonyls and RuO₄), all four methods put the way from the gaseous precursor to the film too far uphill, by a mean 1.6 to 1.9 eV a molecule (47% to 57% of the mean size). Their spread doesn't show this error, and how it's shared among the steps is unknown.", "That check is of clean faces. Among spectators only two values were checked, water's binding among O on Ru and CO's barrier to burning among O on Rh (with 0.44 of a layer, against the measured 0.5), and the mean absolute error was 0.18 eV (20% of the mean size) in rev-vdW-DF2, 0.33 (37%) in r²SCAN+rVV10, 0.18 (21%) in optB88-vdW and 0.27 (30%) in RPBE. These are too few for a pass.", "A lower arrangement may exist. A fragment that is no step's reactant has seldom had such a start.", "Of 161 random states and tops on covered faces, a search twice as long from another seed found one lower by over 0.1 eV for 29 (18%), by 1.12 eV at most, and only a higher one for 25. It found one for 1 of the 2 that had none.", "In 14 random cases with no spin in the narrower cells, VASP's r²SCAN+rVV10 gave the saddles' heights over their two ends within 0.008 eV of this program's on average (1.0% of their mean size), and 0.04 eV at worst."], "outcome": "The top is a saddle that was converged on DFT's forces, with a negative curvature along its mode. DFT relaxations from its two sides gave the structures before and after it. Those could stop at 0.05 eV/Å, so either may be a shelf and no true minimum.", "top_above_the_reactants_eV": {"covered": {"rev-vdW-DF2": 0.53, "r²SCAN+rVV10": 0.55, "optB88-vdW": 0.49, "RPBE": 0.5, "range": "0.06 eV, 12% of their mean size (0.06 eV without RPBE)"}, "clean": {"rev-vdW-DF2": 0.89, "r²SCAN+rVV10": 1.04, "optB88-vdW": 0.83, "RPBE": 0.87}}, "top_above_the_products_eV": {"covered": {"rev-vdW-DF2": 0.61, "r²SCAN+rVV10": 0.77, "optB88-vdW": 0.49, "RPBE": 0.42, "range": "0.35 eV, 61% of their mean size (0.28 eV without RPBE)"}, "clean": {"rev-vdW-DF2": 0.4, "r²SCAN+rVV10": 0.48, "optB88-vdW": 0.36, "RPBE": 0.31}}, "reaction_energy_eV": {"covered": {"rev-vdW-DF2": -0.08, "r²SCAN+rVV10": -0.22, "optB88-vdW": 0.0, "RPBE": 0.08, "range": "0.30 eV, of values near zero (0.22 eV without RPBE)", "signs": "differ, but only by RPBE's"}, "clean": {"rev-vdW-DF2": 0.49, "r²SCAN+rVV10": 0.56, "optB88-vdW": 0.48, "RPBE": 0.56}}, "rise_of_the_top_from_the_clean_face_eV": {"rev-vdW-DF2": -0.05, "r²SCAN+rVV10": -0.15, "optB88-vdW": -0.03, "RPBE": 0.67, "range": "0.82 eV, 364% of their mean size (0.12 eV without RPBE)", "signs": "differ, but only by RPBE's"}, "rates": {"about": "By transition-state theory, at kT/h over the highest in free energy of the top and the two sides, with no tunnelling, diffusion or count of equivalent paths. Where two fragments meet, a constant is per site, and is to be multiplied by both coverages. The adsorbate's atoms vibrate harmonically on a rigid slab, with imaginary modes and those under 50 cm⁻¹ raised to that, which understates the entropy of what is loosely bound. They leave out the layer's own vibrations and the entropy of its arrangements.", "°C": [200, 300, 400], "forward": {"rev-vdW-DF2_zero_point_change_to_the_top_eV": -0.01, "rev-vdW-DF2_prefactor_over_the_top_at_300_°C_per_s": "1.1e+13", "log10_rate_constant_per_s": {"rev-vdW-DF2": [7.5, 8.5, 9.2], "r²SCAN+rVV10": [7.3, 8.3, 9.1], "optB88-vdW": [7.8, 8.8, 9.4], "RPBE": [7.8, 8.7, 9.4], "range": [0.5, 0.5, 0.3], "range_without_RPBE": [0.5, 0.5, 0.3]}}, "backward": {"rev-vdW-DF2_zero_point_change_to_the_top_eV": 0.0, "rev-vdW-DF2_prefactor_over_the_top_at_300_°C_per_s": "2.9e+13", "log10_rate_constant_per_s": {"rev-vdW-DF2": [6.9, 8.1, 9.0], "r²SCAN+rVV10": [5.2, 6.7, 7.8], "optB88-vdW": [8.2, 9.2, 9.9], "RPBE": [9.0, 9.8, 10.4], "range": [3.8, 3.1, 2.6], "range_without_RPBE": [3.0, 2.5, 2.1]}}}, "in_rev-vdW-DF2": {"apart": {"Ni(CH2CHCH)*": "Ni to 2 Al and 1 Ni; C to 1 Al and 1 Ni; C to 1 Ni; Ni to a spectator's Al (×3)", "Ni*": "Ni to 2 Al and 2 Ni; Ni to a spectator's Al (×4)", "CH2CHCH*": "C to 1 Al and 1 Ni (×2); C to 1 Ni; H to 1 Ni"}, "along_the_path": {"before": {"eV_against_the_top_on_the_structures_mesh": -0.54, "parting_Ni1–C6_Å": 2.04, "bonded": "Ni to 2 Al and 1 Ni; C to 1 Al and 1 Ni; C to 1 Ni; Ni to a spectator's Al (×3)"}, "top": {"eV_against_the_top_on_the_structures_mesh": 0.0, "parting_Ni1–C6_Å": 3.19, "bonded": "Ni to 2 Al and 2 Ni; C to 1 Al and 1 Ni; Ni to a spectator's Al (×3)"}, "after": {"eV_against_the_top_on_the_structures_mesh": -0.05, "parting_Ni1–C6_Å": 4.18, "bonded": "Ni to 2 Al and 2 Ni; C to 1 Al and 1 Ni; Ni to a spectator's Al (×3); Ni to a spectator's C"}}, "at_the_top": {"bonds_to_the_slab_Å": {"Ni1–Al(s)": [2.34, 2.4], "Ni1–Ni(s)": [2.72, 2.77], "C2–Al(s)": [2.04], "C2–Ni(s)": [2.07]}, "own_bonds_Å": {"C2–H3": 1.1, "C2–C4": 1.44, "C4–H5": 1.1, "C4–C6": 1.37, "C6–H7": 1.09, "C6–H8": 1.09}, "bader_charge_e": -2.33, "bader_charges_e": {"Ni1": -1.38, "C2": -0.77, "H3": -0.03, "C4": -0.03, "H5": -0.04, "C6": -0.12, "H7": 0.01, "H8": 0.02}, "work_function_eV": {"the_layer_alone": 4.16, "with_it": 4.19}, "wavenumbers_cm-1": "38i 132 172 180 191 195 234 279 325 564 609 750 783 924 950 1092 1193 1257 1377 1491 2891 2952 3057 3144", "to_the_nearest_spectators_Å": ["Ni1–Al(l) 2.37", "Ni1–Al(l) 2.44", "Ni1–Al(l) 2.55", "H8–H(l) 2.08"], "structure_Å": "Ni1 0.00 0.00 1.68; C2 -4.24 -1.49 1.60; H3 -4.17 -2.51 2.01; C4 -3.48 -0.58 2.41; H5 -3.62 0.50 2.24; C6 -2.54 -0.91 3.36; H7 -2.11 -0.16 4.02; H8 -2.32 -1.96 3.57; Al(s) 0.87 1.17 -0.23; Al(s) -0.86 -1.22 -0.13; Ni(s) -1.57 1.15 -0.21; Ni(s) 1.75 -1.21 -0.10; Al(s) -5.72 -1.25 0.21; Ni(s) -3.31 -1.27 -0.24; Al(l) 2.36 0.20 1.76; Al(l) -0.92 2.26 1.79; Al(l) 0.91 -2.37 1.84; H(l) -0.96 -3.43 4.14"}}, "notes": ["Ni(CH2CHCH)* is bound differently on the clean face (Ni to 2 Al and 2 Ni; C to 1 Al and 2 Ni), so the two faces' values are of unlike states."], "doubts": ["Some of these results are doubtful; see the notes after them."], "notes_on_the_results": {"doubts": ["In rev-vdW-DF2 3 of 5 starts of Ni(CH2CHCH)* didn't stay as they were. The lowest of those bonded to a spectator, or changed or pushed off one, 0.09 eV below the given state, which may be short-lived.", "In rev-vdW-DF2 2 of 4 starts of CH2CHCH* didn't stay as they were. The lowest of those bonded to a spectator, or changed or pushed off one, 0.19 eV below the given state, which may be short-lived."]}, "run_times": ["a search for a fragment's layers with the learned potential PET-MAD (119 atoms): 1,716 s on 16 vCPUs (AMD EPYC).", "anneals by molecular dynamics, and relaxations with a learned potential, and not DFT (94 atoms): 139 s on one shared H100.", "relaxations with a learned potential, and not DFT (94 atoms): 1 s on one shared H100.", "rev-vdW-DF2 relaxation of a slab in our DFT code, 5 runs (94 atoms): 70 to 112 s each on 16 vCPUs (AMD EPYC, Intel Xeon).", "rev-vdW-DF2 single point on a slab in our DFT code, with a search for lower electronic states, 3 runs (94 to 102 atoms): 32 to 242 s each on 16 vCPUs (AMD EPYC, Intel Xeon).", "a search for a fragment's poses with the learned potential PET-MAD (72 atoms): 443 s on 16 vCPUs (AMD EPYC).", "a search for a step's saddles with the learned potential PET-MAD, 3 runs (72 to 102 atoms): 1,957 to 4,490 s each on 16 vCPUs (AMD EPYC).", "a search for a fragment's poses among spectators with the learned potential PET-MAD (102 atoms): 809 s on 16 vCPUs (Intel Xeon).", "rev-vdW-DF2 search for a saddle and its ends in our DFT code, with the learned potential PET-MAD choosing the steps, 2 runs (102 atoms): 329 to 1,208 s each on 16 vCPUs (AMD EPYC, Intel Xeon).", "r²SCAN+rVV10 single point on a slab in our DFT code, with a search for lower electronic states, 2 runs (94 to 102 atoms): 92 to 108 s each on 16 vCPUs (AMD EPYC).", "optB88-vdW single point on a slab in our DFT code, with a search for lower electronic states, 2 runs (94 to 102 atoms): 35 to 39 s each on 16 vCPUs (AMD EPYC).", "RPBE single point on a slab in our DFT code, with a search for lower electronic states, 2 runs (94 to 102 atoms): 22 to 23 s each on 16 vCPUs (AMD EPYC).", "rev-vdW-DF2 force constants of an adsorbate by finite differences in our DFT code, 2 runs (102 atoms): 291 to 376 s each on 16 vCPUs (AMD EPYC, Intel Xeon)."]}